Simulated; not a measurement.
{"film": "amorphous In–Ga–Zn oxide (In:Ga:Zn = 2:3:1)", "defect": "one added H", "method": "Plane-wave PAW DFT in VASP 6.6.1, with the potentials In_d, Ga_d_GW, Zn, O and H, at 450 eV, in a periodic amorphous cell of about 72 metal atoms, made self-consistent at the one k-point (¼, ¼, ¼). Each run begins with a rough one in PBEsol, which in a charged cell gives a BRMIX warning, as it starts from neutral atoms. Every run is a single point at a structure that r²SCAN relaxed in our DFT code, in a cell that a learned potential had quenched. A defect's structure is a minimum from a search about one site. It needn't be the lowest there, nor its charge the stable one. The cell has one defect for about 100 O, and a uniform background cancels any charge. Its O are matched to the perfect film's by the least movement, which also names any vacant site, and a distance from the defect is from the nearest of that site and its H. r²SCAN and LAK are meta-GGAs, and HSE06 is a screened hybrid. A shift is a core electron's binding energy, as XPS sees it, less its element's mean in the perfect cell. An initial-state shift has no hole, and is that of the depth of r²SCAN's 1s level, for the metals too. A shift with the hole comes from the cost in total energy of taking an electron from one atom's O 1s, In 3d, Ga 2p or Zn 2p shell and out of the cell, while the valence electrons relax, without spin, and the atoms and the other core electrons are held. That cost less the 1s level's depth is set against its mean over eight O, or two atoms of that metal, drawn at random from the perfect cell, and the difference is added to the initial-state shift. A defect's cell is aligned with the perfect one on the levels of the half of the atoms that lie furthest from the defect. The atoms described are any hydroxyl's O, the nearest metal to any H on metal and, where electrons are trapped, the nearby metal or pair of metals whose spheres gain most s electrons in r²SCAN. Beside an H, those must also match the metals that hold the electrons in our DFT code. If that leaves no O or no metal, the most changed one is added, which is that within 4 Å whose 1s level the defect moves most, up or down. In, Ga and Zn count as bonded to O within 2.65, 2.35 and 2.5 Å, and to H within 2.45, 2.2 and 2.25, and H to O within 1.3.", "film's_making": "The film is modelled by 8 cubic, periodic and stoichiometric cells of 174 atoms, with no surface and no hydrogen of their own. A learned potential cooled each from a melt, at 10 K/ps from 1,900 to 700 K, at no pressure. r²SCAN relaxed the cells to zero pressure, though a cube keeps a shear stress of about 1 GPa, and aged them: it put a vacancy (neutral, and +2) or a proton at each O, or a hydride beside each metal atom, relaxed, undid that and relaxed again, and kept any form that was over 0.04 eV lower with no O–O or metal–metal bond. A wider search can still find lower ones. A sputtered or ALD film isn't made so, and its structure may differ.", "known_errors": "An initial-state shift can have the wrong sign beside a defect: in our first 450 or so defects, r²SCAN's hole added 0.4 to 1.0 eV at a hydroxyl, and took 0.3 to 1.0 eV from a metal with trapped electrons, 0.2 ± 0.1 from a hydride's metal and 0.1 ± 0.2 from an O beside a vacancy. Beside a charged defect that was alone, with no free carriers, the shifts would be roughly 0.2 eV higher for each positive charge and lower for each negative one, which can be 100% of them, and that isn't added. The few drawn atoms leave the zero of the shifts with a hole unsure by about 0.04 eV, or 8% of a shift of 0.5 eV. In five defects' cells, a cutoff of 600 eV or four k-points moved r²SCAN's shifts by at most 0.01 eV, or 2% of their mean size. Between gases, such shifts were within about 5% of those of PySCF with all electrons, though each metal had only two or three gases. No larger cell was tried, and no second code has repeated a film.", "lab_check": "Against hydroxyls' measured O 1s shifts in eight crystalline hydroxides and oxyhydroxides, r²SCAN's were 14% (0.16 eV) off on average, mostly too small, which passes our bar of 25%. LAK's and HSE06's were 12% off. In amorphous InGaZnO₄, ZnGa₂O₄ and ZnAl₂O₄, seven separations of O 1s from a metal's line, less the same in that metal's own oxide, were 92% (0.23 eV) off in r²SCAN, which misses that bar, though the sources themselves scatter by 0.1 to 0.3 eV. The shifts of metal–metal bonds in GaSe and InSe had the right sign and were 33% too small, but are too few for a test. No shift at a vacancy or a hydride was checked.", "series": "XPS shifts: added H atoms in amorphous In–Ga–Zn oxide (In:Ga:Zn = 2:3:1)", "cell": {"name": "cell 4, site 163", "atoms_with_no_defect": "In24 Ga36 Zn12 O102", "side_Å": 13.04, "film's_density_g/cm³": 5.81}, "charge": "−1", "hydrogen_is": "a hydroxyl", "atoms_within_4_Å_of_the_defect_or_described_below,_by_their_numbers_in_this_cell,_xyz_in_Å": "H 174: 0.00 0.00 0.00; O 163: 0.92 -0.40 -0.07; O 79: -1.63 0.36 0.23; Ga 28: -1.66 -1.37 0.92; Zn 68: 1.84 0.30 -1.63; O 142: -0.32 -1.00 2.31; In 0: 1.94 -0.36 1.70; O 173: -0.90 -2.42 -0.41; O 111: 0.39 -0.14 -2.91; Ga 27: -2.10 1.82 1.27; In 19: 1.10 -2.81 -0.77; O 128: 2.22 2.04 -0.89; Ga 52: -0.54 1.47 -2.90; O 108: -0.37 2.92 -1.81; O 127: -1.02 1.78 2.81; Ga 54: 0.96 3.30 -0.63; O 149: 0.06 3.52 0.97; O 105: 2.83 -1.77 -1.53; O 162: 2.43 -2.71 0.96; Ga 56: -1.15 0.12 3.60; O 157: 2.37 1.45 2.80; Ga 25: -1.74 -2.92 -2.02; Ga 59: -2.59 -3.08 2.31", "about_this_form": ["Its H is bonded as at charge +1, and metals nearby trap the two further electrons. Except in Ga-rich films with no In, such forms nearly always lie over their site's form at +1 in HSE06, even with the Fermi level at the conduction edge.", "The film doesn't go back once this defect is undone, so its changes include a lasting rearrangement."], "atoms": [{"line": "O 1s of atom 163", "is": "a hydroxyl's O", "neighbours_(and_how_many_O_each_metal_has)": "Zn at 1.94 Å (5 O), In at 2.05 Å (6 O), In at 2.52 Å (6 O); H at 1.004 Å", "from_the_defect_Å": 1.0, "in_the_perfect_film": "Ga at 1.89 Å (4 O), In at 2.03 Å (5 O), Zn at 2.07 Å (5 O), In at 2.24 Å (5 O)", "moved_from_there_Å": 0.59, "initial-state_shift_in_r²SCAN_eV": 0.64, "of_which_the_change_from_the_perfect_film_eV": 0.52, "shift_with_the_hole_eV": {"r²SCAN": 1.09, "LAK": 1.19, "HSE06": 1.09}}, {"line": "Ga 2p of atom 59", "is": "a metal with a share of the trapped electrons", "neighbours": "O at 1.87, 1.91 and 1.94 Å; nearest metal Ga at 2.39 Å", "from_the_defect_Å": 4.64, "in_the_perfect_film": "O at 1.84, 1.86, 1.86 and 1.87 Å; nearest metal Ga at 3.02 Å", "moved_from_there_Å": 0.21, "s_electrons_gained_in_r²SCAN": 0.14, "initial-state_shift_in_r²SCAN_eV": 0.12, "of_which_the_change_from_the_perfect_film_eV": -0.41, "shift_with_the_hole_eV": {"r²SCAN": -0.24, "LAK": -0.29, "HSE06": -0.31}}, {"line": "Ga 2p of atom 28", "is": "a metal with a share of the trapped electrons", "neighbours": "O at 1.86, 1.87 and 1.97 Å; nearest metal Ga at 2.39 Å", "from_the_defect_Å": 2.34, "in_the_perfect_film": "O at 1.81, 1.84, 1.89 and 1.89 Å; nearest metal Ga at 2.98 Å", "moved_from_there_Å": 1.02, "s_electrons_gained_in_r²SCAN": 0.09, "initial-state_shift_in_r²SCAN_eV": -0.06, "of_which_the_change_from_the_perfect_film_eV": -0.29, "shift_with_the_hole_eV": {"r²SCAN": -0.42, "LAK": -0.49, "HSE06": -0.5}}], "other_atoms_within_4_Å": {"columns": "the atom (and its neighbours), its distance from the defect in Å, its initial-state shift in r²SCAN, and the change in that from the perfect film, in eV", "rows": ["O 79 (Ga2, was Ga3) 1.68 -0.46 -0.66", "Zn 68 (5 O) 2.48 0.14 -0.37", "O 142 (In2Ga2, was Ga3) 2.54 -0.13 -0.88", "In 0 (6 O, was 5 O) 2.61 0.23 0.03", "O 173 (InGa2) 2.62 -0.25 -0.02", "O 111 (Ga2Zn) 2.94 0.19 0.09", "Ga 27 (4 O, was 5 O) 3.06 -0.09 -0.25", "In 19 (6 O, was 5 O) 3.12 0.15 0.08", "O 128 (GaZn2, was InGaZn2) 3.14 -0.18 -0.88", "Ga 52 (4 O, was 5 O) 3.30 0.17 0.06", "O 108 (Ga2) 3.46 -0.62 -0.26", "O 127 (InGa2) 3.48 0.14 -0.06", "Ga 54 (4 O) 3.49 -0.05 -0.42", "O 149 (InGa2, was InGa3) 3.65 0.03 -0.61", "O 105 (In2GaZn) 3.67 0.40 -0.01", "O 162 (In3Ga, was In2Ga) 3.76 0.15 0.58", "Ga 56 (4 O, was 5 O) 3.78 0.03 -0.06", "O 157 (In4) 3.95 0.13 -0.09", "Ga 25 (5 O) 3.95 0.18 0.25"]}, "initial-state_shifts_in_r²SCAN_of_the_cell's_101_O_other_than_a_hydroxyl's": {"mean_change_from_the_perfect_film_of_the_11_within_4_Å_eV": -0.26, "greatest_eV": {"here": 0.86, "at_the_same_sites_in_the_perfect_film": 1.05}, "number_over_+0.8_eV": {"here": 1, "at_the_same_sites_in_the_perfect_film": 1}}, "rough_addition_to_the_shifts_beside_the_defect_if_it_were_alone,_with_no_background_or_free_carriers,_as_a_point_charge_in_the_film's_calculated_static_permittivity_eV": -0.2, "mean_seconds_for_one_hole_on_16_vCPUs,_with_the_last_two_starting_from_r²SCAN's_orbitals": {"the start in PBEsol": 194, "r²SCAN": 297, "LAK": 396, "HSE06": 2291}, "run_times": ["r²SCAN ground state, with core levels and field gradients, in VASP, 2 runs (174 to 175 atoms): 490 to 665 s each on 16 vCPUs (AMD EPYC, Intel Xeon).", "single points with a core hole in r²SCAN, then LAK, then HSE06, in VASP, 3 runs (175 atoms): 2,891 to 3,712 s each on 16 vCPUs (AMD EPYC, Intel Xeon).", "LAK ground state, with core levels and field gradients, in VASP (175 atoms): 855 s on 16 vCPUs (AMD EPYC).", "HSE06 ground state, with core levels and field gradients, in VASP (175 atoms): 3,536 s on 16 vCPUs (AMD EPYC)."]}